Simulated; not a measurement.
{"formula": "LiSrAl3N4", "space_group": "P-1", "property": "the gap and the moments in a hybrid functional", "method": {"name": "a hybrid functional, starting from the crystal as relaxed in r²SCAN", "program": "dft", "settings": {"hybrid": "r2SCAN0"}, "run_in": "r²SCAN0", "as_run": ["The DFT code calculated the crystal as relaxed in r²SCAN, with no atom moved, in r²SCAN0, which has 25% exact exchange at every range, with the rest of exchange and correlation from r²SCAN."], "in_general": "Bands and any moments are made self-consistent in the hybrid from the ground state's magnetic order, with atoms held and without spin–orbit coupling. The less a crystal screens, the more exact exchange it needs. In our tests against 125 nonmagnetic solids' measured gaps, HSE06 was mostly nearer where PBE0 gave under 5 eV, which averaged 0.5 too wide. PBE0 was nearer above. Beyond 6.5 eV both fell short. The DFT code gives the levels and the moments, and our own scripts find the band edges among them."}, "notes": ["The DFT code calculated the crystal as relaxed in r²SCAN, with no atom moved, in r²SCAN0, which has 25% exact exchange at every range, with the rest of exchange and correlation from r²SCAN."], "values": {"band_gap_by_r²SCAN0_in_eV": 5.17}, "structure": {"cell": {"a": 5.838, "b": 7.473, "c": 9.917, "alpha": 83.63, "beta": 76.83, "gamma": 79.59}, "sites": [["Li", "2i", 0.0313, 0.1738, 0.3881], ["Li", "2i", 0.2897, 0.3203, 0.8552], ["Sr", "2i", 0.4762, 0.1159, 0.1283], ["Sr", "2i", 0.4957, 0.366, 0.3727], ["Al", "2i", 0.031, 0.939, 0.1244], ["Al", "2i", 0.0524, 0.4543, 0.6232], ["Al", "2i", 0.0635, 0.7035, 0.8669], ["Al", "2i", 0.3216, 0.057, 0.6003], ["Al", "2i", 0.325, 0.5597, 0.1019], ["Al", "2i", 0.3318, 0.7915, 0.3525], ["N", "2i", 0.1144, 0.4171, 0.2202], ["N", "2i", 0.1263, 0.145, 0.9957], ["N", "2i", 0.1507, 0.6324, 0.4716], ["N", "2i", 0.1589, 0.9093, 0.7387], ["N", "2i", 0.3018, 0.7908, 0.1674], ["N", "2i", 0.331, 0.2952, 0.6438], ["N", "2i", 0.3373, 0.0228, 0.4117], ["N", "2i", 0.3488, 0.5686, 0.9075]], "relaxed_in": "r²SCAN", "starting_structure": "a calculated one from the Materials Project"}, "notes_on_the_results": {"notes": ["Band gap (r²SCAN0): 5.17 eV, indirect, from a point near k = (0.13, 0.33, 0.5) to the zone-boundary point k = (0.5, 0.5, 0.5). The least direct gap is 5.45 eV, at a point near k = (0.22, 0.39, 0.54). r²SCAN's own gap is 3.45 eV, and its least direct gap is 3.65 eV. Here k is in the reciprocal axes of the conventional cell."]}, "run_times": {"this_calculation": ["r²SCAN0 single point with band energies (36 atoms, 18 k-points, bands at 8 k-points): 1.7 min on 16 vCPUs (Intel Xeon)."]}}